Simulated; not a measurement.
{"formula": "CsNa3Li12Ge4O16", "space_group": "I4/m", "property": "Seebeck coefficient against doping and temperature", "of": {"carriers": "electrons"}, "method": {"name": "Boltzmann equation at a constant relaxation time, on HSE06's bands with spin–orbit coupling, as our own script fitted them to its levels and r²SCAN's", "program": "The DFT code and BoltzTraP2 26.3.1", "known_error": "In our only tests with gaps over 1 eV in r²SCAN, on three oxides and TiCoSb, whose gaps reach 2.2 eV, it fell short of all 14 measured coefficients, typically by a third."}, "notes": ["BoltzTraP2 interpolated the bands from 70 k-points that symmetry leaves distinct, and misses further points near the edges by about 2 meV.", "Each mass is that of one parabolic band with as many electrons and the same conductivity or Seebeck coefficient.", "The values without an axis are for grains of all orientations side by side.", "While one sign of carrier conducts, the coefficient depends on how the relaxation time changes with energy, and not on its length. The second set of values has scattering in proportion to the density of states, which in doped crystals missed measurements by more, nearly always falling short, and sometimes had the wrong sign.", "The highest power factor is sought among the dopings of 10¹⁷ to 10²¹ per cm³ that give the coefficient the carriers' own sign, and leave the Fermi level within 0.5 eV of the gap.", "Doping only moves the Fermi level in the static crystal's bands, which is crude at 10²¹ per cm³. Phonon drag and polarons are left out, and whether the crystal can be so doped or so heated isn't calculated.", "The remaining notes are on the crystal's structure and ground state.", "The gap in r²SCAN is typically 20 to 30% too narrow, by our tests."], "caution": "Some of these results are doubtful; see the notes after them.", "structure": {"cell": {"a": 11.141, "c": 6.472}, "sites": [["Cs", "2a", 0, 0, 0], ["Na", "2b", 0, 0, 0.5], ["Na", "4d", 0, 0.5, 0.25], ["Li", "8h", 0.0787, 0.284, 0], ["Li", "16i", 0.1013, 0.7662, 0.2547], ["Ge", "8h", 0.2184, 0.5812, 0], ["O", "8h", 0.096, 0.6798, 0], ["O", "8h", 0.1617, 0.4321, 0], ["O", "16i", 0.0894, 0.1938, 0.2748]], "relaxed_in": "r²SCAN", "starting_structure": "a calculated one from the Materials Project"}, "values": {"net_doping_per_cm3": [1e+18, 1e+19, 1e+20, 1e+21], "seebeck_coefficient_microvolt_per_K": {"300 K": [-402, -212, -68, null], "600 K": [-492, -297, -123, null], "900 K": [-546, -349, -166, null]}, "seebeck_coefficient_with_scattering_by_density_of_states_microvolt_per_K": {"300 K": [-352, -168, -43, null], "600 K": [-443, -249, -85, null], "900 K": [-495, -299, -121, null]}, "seebeck_coefficient_by_axis_microvolt_per_K": {"a": {"300 K": [-402, -212, -68, null], "600 K": [-492, -297, -123, null], "900 K": [-546, -349, -166, null]}, "c": {"300 K": [-402, -212, -67, null], "600 K": [-492, -297, -124, null], "900 K": [-546, -349, -166, null]}}, "conductivity_over_relaxation_time_1e18_per_ohm_m_s": {"300 K": [0.056, 0.56, 5.4, null], "600 K": [0.055, 0.54, 5.2, null], "900 K": [0.053, 0.53, 5.1, null]}, "conductivity_over_relaxation_time_by_axis_1e18_per_ohm_m_s": {"a": {"300 K": [0.056, 0.56, 5.4, null], "600 K": [0.055, 0.55, 5.3, null], "900 K": [0.053, 0.53, 5.1, null]}, "c": {"300 K": [0.056, 0.56, 5.3, null], "600 K": [0.054, 0.54, 5.2, null], "900 K": [0.052, 0.52, 5.1, null]}}, "fermi_level_above_the_conduction_band_bottom_eV": {"300 K": [-0.06, 0.01, 0.15, null], "600 K": [-0.17, -0.04, 0.14, null], "900 K": [-0.3, -0.12, 0.11, null]}, "conductivity_mass_in_electron_masses": {"300 K": [0.5, 0.5, 0.53, null], "600 K": [0.52, 0.52, 0.54, null], "900 K": [0.53, 0.53, 0.55, null]}, "seebeck_mass_in_electron_masses": {"300 K": [0.49, 0.49, 0.5, null], "600 K": [0.5, 0.5, 0.5, null], "900 K": [0.5, 0.5, 0.51, null]}, "highest_power_factor_over_relaxation_time_1e10_W_per_m_K2_s": {"300 K": 2.9, "600 K": 8.0, "900 K": 14}, "doping_at_that_power_factor_per_cm3": {"300 K": 3e+19, "600 K": 8e+19, "900 K": 2e+20}, "seebeck_coefficient_at_that_power_factor_microvolt_per_K": {"300 K": -129, "600 K": -135, "900 K": -132}, "gap_of_these_bands_eV": 5.78}, "ground_state": {"method": "r²SCAN", "program": "dft", "energy_above_hull_meV_per_atom": 1, "magnetic_order": "none"}, "notes_on_the_results": {"notes": ["The bands are r²SCAN's, corrected by a fit to HSE06's own levels at 36 k-points. Near the edges the fit misses a point that is left out of it by about 4 meV, on average.", "The bands have a gap of 5.78 eV, against a gap of 4.72 eV in r²SCAN with spin–orbit coupling.", "Within 0.3 eV of their bottom, the conduction bands have minima at Γ (one valley).", "A null Seebeck coefficient at one doping is where the Fermi level would lie over 0.5 eV beyond the gap, which wasn't calculated."]}, "run_times": {"this_property": ["r²SCAN+SOC single point with band energies, 5 runs (36 atoms, 24 k-points): from 24 s (bands at 3 k-points) to 45 s (bands at 18 k-points) on 16 vCPUs, summing to 2.8 min.", "Gaussian-process model of a hybrid's correction to the bands, 3 runs: 1 to 2 s each on 4 vCPUs (AMD EPYC), summing to 5 s.", "HSE06+SOC single point with band energies, 5 runs (36 atoms, 3×3×3 k-mesh, bands at 6 k-points, light settings): 6.1 to 8.0 min each on 16 vCPUs (Intel Xeon), summing to 35 min.", "BoltzTraP2, band interpolation and Boltzmann transport (36 atoms, 25 bands, 70 irreducible k-points): 7 s on 4 vCPUs (AMD EPYC).", "BoltzTraP2, band interpolation and search for valleys (36 atoms, 25 bands, 70 irreducible k-points): 3 s on 4 vCPUs (AMD EPYC).", "Together these used 10 vCPU-hours."]}}